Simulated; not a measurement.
{"formula": "TlCu2BrCl2", "space_group": "P2_1/m", "property": "electric field gradients and quadrupole couplings", "method": {"name": "r²SCAN+rVV10", "program": "dft", "known_error": "In our tests on 74 crystals, 83 quadrupole couplings of various elements lay typically 10% from the measured ones, and within 25% four times in five, though small ones can be far off."}, "notes": ["The gradients are for atoms at rest. Vzz is the tensor's principal value of largest size. A coupling is the size of eQVzz/h, for the isotope's tabulated quadrupole moment Q (Stone, IAEA, INDC(NDS)-0833, 2021). A site's number counts its element's sites in the structure's order.", "Spin–orbit coupling is left out, which can move the gradients at and beside Tl. In our tests it moved some heavy elements' by next to nothing, and Bi's in Bi₂Se₃ by over half.", "We haven't compared a gradient at Tl with measurement, so the known error doesn't cover it.", "The remaining notes are on the crystal's structure and ground state.", "r²SCAN binds monovalent Cu in halides too weakly against divalent Cu and the metal, by 0.3 to 0.5 eV for each Cu atom in our tests against measurement. So it makes the real CuCl, CuBr and CuI unstable, and halides with less Cu too stable.", "r²SCAN+rVV10 puts Cu's and Ag's filled d levels too high, so such a compound's gap is typically 1 to 2 eV too narrow, and can close.", "With spin–orbit coupling a gap in r²SCAN+rVV10 is usually too narrow, so it needn't be nearer the real one than the gap without."], "caution": "Some of these results are doubtful; see the notes after them.", "values": {"sites": {"Tl": {"Vzz_1e21_V_per_m2": 3.03, "asymmetry": 0.11}, "Cu": {"Vzz_1e21_V_per_m2": -2.68, "asymmetry": 0.94, "Vzz_axis": "at 27° to its shortest bond (to Cl)", "isotope": "63Cu", "quadrupole_coupling_size_MHz": 14.2, "highest_NQR_line_MHz": 8.1}, "Br": {"Vzz_1e21_V_per_m2": 17.9, "asymmetry": 0.38, "isotope": "79Br", "quadrupole_coupling_size_MHz": 133, "highest_NQR_line_MHz": 68.3}, "Cl1": {"Vzz_1e21_V_per_m2": 7.68, "asymmetry": 0.68, "isotope": "35Cl", "quadrupole_coupling_size_MHz": 15.2, "highest_NQR_line_MHz": 8.16}, "Cl2": {"Vzz_1e21_V_per_m2": 7.71, "asymmetry": 0.85, "isotope": "35Cl", "quadrupole_coupling_size_MHz": 15.2, "highest_NQR_line_MHz": 8.48}}}, "structure": {"cell": {"a": 7.397, "b": 5.223, "c": 7.651, "beta": 110.04}, "sites": [["Tl", "2e", 0.1638, 0.25, 0.3303], ["Cu", "4f", 0.3875, 0.0015, 0.8308], ["Br", "2e", 0.6962, 0.25, 0.921], ["Cl", "2e", 0.1081, 0.25, 0.7214], ["Cl", "2e", 0.6154, 0.25, 0.4181]], "relaxed_in": "r²SCAN+rVV10", "starting_structure": "a calculated one from the Alexandria database"}, "ground_state": {"method": "r²SCAN+rVV10", "program": "dft", "energy_above_hull_meV_per_atom": 26, "magnetic_order": "none"}, "notes_on_the_results": {"notes": ["By Löwdin's projections, Cu's d orbitals hold 9.87 electrons, and dxy + dx²−y² − (dxz + dyz)/2 − dz² is −0.01, with z along the axis of Vzz. These counts move charge from anions to cations, so they compare only between sites with like neighbours, and to about 0.03 electron. A positive imbalance makes Vzz more positive, but uneven p orbitals, which aren't counted, often outweigh it.", "Where the asymmetry is near 1, Vzz's sign and axis say little."]}, "run_times": {"this_property": ["r²SCAN+rVV10 single point with electric field gradients (12 atoms, 144 k-points): 6 s on 16 vCPUs (AMD EPYC).", "r²SCAN+rVV10 single point (12 atoms, 144 k-points): 14 s on 16 vCPUs (Intel Xeon).", "Together these used 5.3 vCPU-minutes."]}}